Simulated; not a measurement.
{"property": "binding of a point defect to a dislocation", "host": "Ge", "host_structure": "diamond-cubic", "dislocation": "Lomer edge dislocation", "burgers_vector": "1/2⟨110⟩, 4.02 Å long", "line": "⟨110⟩", "glide_plane": "{001}", "form": "5/7 ring (rings as seen along the line)", "defect": "interstitial Cl", "series": ["Interstitials at the Lomer edge dislocation in Ge, by defect", "Interstitial Cl at the dislocations of Ge, by dislocation", "Interstitial Cl at the Lomer edge dislocation in diamond-cubic elements, by host"], "definition": "The defect's energy in the perfect crystal less that at its best place found at the core, each over the same cell without it, so that a positive value means attraction. The defect is defined by the atoms added and removed, and may take any shape. The main value has the Fermi level 12% of the way up each method's own gap, which is about as near to the middle as the clean cores stay neutral in HSE06, and on each side the charge that HSE06 makes stable there, among those found. The cores' own bands keep their filling.", "cell": "A periodic cell of 560 atoms, 16.1 Å long along the line, has two straight dislocations of opposite sign. Each lies 20 Å from the nearest other, and the cell was strained to cancel its mean stress, except along the line. One dislocation takes the defect.", "method": "Plane-wave PAW DFT in our DFT code, at 0 K, with no vibrations or spin–orbit coupling. Every run has a cutoff of 330 eV (the middle of its fade, and below the program's default for many elements), with our DFT code's larger frozen core for Ge, and Gaussian smearing of 0.01 eV. r²SCAN relaxed the structures, at its own lattice. The values in HSE06 and a dielectric-dependent r²SCAN hybrid (5.6% exact exchange, which is 1/ε∞ in r²SCAN) are single points on those. Each supercell's energy follows our DFT code's search for lower electronic states, magnetic ones included. The reference is a perfect supercell of 576 atoms with the same length along the line. Forces are under 0.02 eV/Å, at the k-point (¼, ¼, ¼). Charged cells have Kumagai and Oba's correction, with r²SCAN's static permittivity (a mean of 17.7), and the two cells are aligned by the potential at the atoms farthest from the cores. A charge counts only where our own test finds its carriers bound to the defect, and not spread through the cell or along a core. A carrier that only a hybrid's own relaxation would trap is missed.", "search": "At the core the learned potential PET-MAD made 96 relaxations, from unlike hollows and other places and from random leaps. At each charge of the main search another learned potential relaxed 76 starts. DFT relaxed 9 structures: the lowest of those, and at other charges its own lowest. The perfect crystal was searched likewise, with 12 in DFT.", "known_errors": "This kind of calculation missed its small check against measurements. In Si, r²SCAN binds neutral O 44% and neutral B 90% more strongly than measured, and neutral Au 53% more weakly, though measurements average over sites. A weaker check of sites, mostly against images of nitride alloys, passed with 9 of 10: in eight cases in GaN, AlN and diamond (four from one experiment) r²SCAN puts the solute on the observed side of the core, as its size alone would, and in GaN it picks the dislocation that gathers more Al, but not the one that gathers more Mg. Binding energies in other hosts, and the charge levels, are unchecked. In 15 repeats, a cell with 1.8 times the atoms changed r²SCAN's binding by 0.025 eV (3%) on average, and by up to 0.08 eV (20%) for a charged dopant in GaAs. In 5, a longer line changed it by 0.016 eV (1%) on average. In 29 random cases, two searches from different seeds, one twice as wide and neither with exchanges of atoms, gave main values within 0.05 eV in 25. For a vacancy and an interstitial in SiC they differed by 0.6 and 0.7 eV (19 and 66%). In 6 cases the energy at some charge differed by over 0.1 eV, so the other charges and the levels are less sure. On 67 bindings in 14 semiconductors, r²SCAN in VASP differed by 0.024 eV (2%) on average, and at most by 0.18 eV (43%), for Cu in InP. That leaves out five in which VASP ended in another spin state, and those in which it gave no value. In 58 tests of r²SCAN, PBEsol and RPBE on small cells, these settings gave forces within 0.5% of those at 600 eV with the default cores.", "doubts": ["Some of these results are doubtful; see the notes after them."], "charge": {"at_the_core": 1, "in_the_perfect_crystal": 1}, "binding_energy_eV": {"r²SCAN": 2.33, "HSE06": 2.31, "dielectric-dependent r²SCAN hybrid": 2.37}, "agreement": "All find attraction. They span 0.06 eV, or 3% of their mean size.", "by_charge": {"+1": {"r²SCAN at the core": "2 Ge at 2.34–2.41 Å, 0.0 μB", "r²SCAN in the perfect crystal": "2 Ge at 2.27 Å, 0.0 μB", "binding_eV": {"r²SCAN": 2.33, "HSE06": 2.31}}, "0": {"r²SCAN at the core": "leaves electrons in a band", "r²SCAN in the perfect crystal": "2 Ge at 2.25–2.44 Å, 1.0 μB, and metastable, as freeing carriers to a band gains 0.23 eV"}, "−1": {"r²SCAN at the core": "13 Ge at 2.87–3.51 Å, 0.0 μB", "r²SCAN in the perfect crystal": "2 Ge at 2.20–2.74 Å, 0.0 μB, and metastable, as freeing carriers to a band gains 0.51 eV"}, "−3": {"r²SCAN at the core": "leaves electrons in a band", "r²SCAN in the perfect crystal": "not calculated"}}, "charge_levels": {"about": "Transitions between the charges that count, in eV above the perfect crystal's valence edge, so with no shallow, hydrogen-like ones. HSE06 has only the charges that r²SCAN makes stable in or near its gap, at the core or in the crystal. The core's are given only within the window in which the clean core stays neutral, as judged by the clean array's bands and by opening a bond to trap two carriers.", "HSE06": {"crystal's_gap": 0.77, "in_the_perfect_crystal": "none found", "window": [0.05, 0.14], "at_the_core": "none found", "binding_eV_with_the_Fermi_level_at_the_window's_ends": [2.31, 2.31]}}, "by_place": {"about": "r²SCAN's binding at each unlike place that it relaxed, with the charge −1 there and in the perfect crystal. It leaves out 2 where the defect didn't hold that charge or the other dislocation changed, which may be lower. ", "columns": ["x from the core's middle (Å)", "y", "the clean site's volume (% over the crystal's)", "nearest atoms", "binding (eV)"], "rows": [[0.0, -0.1, 9.0, "13 Ge at 2.87–3.51 Å", 3.01], [0.0, -1.1, 10.2, "11 Ge at 2.72–3.39 Å", 2.86]]}, "structures_in_r²SCAN": {"about": "Of the main states. Atoms are given in Å from the guest, with z along the line, and at the core y normal to {001}. The crystal's nearest neighbours are 2.46 Å apart. An interstitial's clean site is the six nearest atoms of the clean cell. A Löwdin charge depends on its basis, and suits only a comparison of the two places.", "clean_core": {"period_ang": 4.02, "in_8.03_ang_of_line": {"rings_of_3_4_5_or_7_atoms": {"5": 4, "7": 4}, "atoms_without_their_four_usual_neighbours": {}}, "shortest_and_longest_bonds_ang": {"Ge–Ge": [2.37, 2.69]}, "least_and_greatest_bond_angle_deg": [97, 129]}, "at_the_core": {"ang_from_the_core's_middle": 1.6, "side": "away from the extra half-plane (stretched)", "clean_site's_Voronoi_volume_percent_over_the_crystal's": 11.1, "electron's_potential_energy_at_the_clean_site_over_the_far_atoms'_eV": -0.15, "nearest_atoms": "2 Ge at 2.34–2.41 Å", "host_atoms_that_moved_over_0.3_bonds": 2, "Lowdin_charge_e": -0.14, "moment_added_to_the_cell_muB": 0.0, "charge_correction_eV": 0.04, "atoms": ["Cl 0.00 0.00 0.00", "Ge 1.41 -1.87 -0.01", "Ge -2.40 0.20 -0.01", "Ge 3.40 -0.25 -0.02", "Ge -2.30 1.39 2.14", "Ge -2.30 1.39 -2.15", "Ge -0.58 3.09 1.99", "Ge -0.57 3.09 -2.01", "Ge 0.82 -3.11 2.07", "Ge 0.82 -3.11 -2.10", "Ge 1.94 3.03 1.99", "Ge 1.94 3.03 -2.01", "Ge -3.78 -1.79 -0.01", "Ge 3.53 1.20 2.01", "Ge 3.53 1.20 -2.04", "Ge 0.73 -1.45 3.99", "Ge 0.74 -1.45 -4.01", "Ge -1.71 -0.19 4.00", "Ge -1.71 -0.19 -4.01"]}, "in_the_perfect_crystal": {"nearest_atoms": "2 Ge at 2.27 Å", "host_atoms_that_moved_over_0.3_bonds": 2, "Lowdin_charge_e": -0.06, "moment_added_to_the_cell_muB": 0.0, "charge_correction_eV": 0.04, "atoms": ["Cl 0.00 0.00 0.00", "Ge 0.04 -2.10 0.86", "Ge 0.00 2.10 0.86", "Ge -1.22 2.37 -1.29", "Ge 1.25 -2.37 -1.28", "Ge 0.02 -1.25 -3.14", "Ge 0.01 1.25 -3.14", "Ge -2.40 -2.25 0.87", "Ge 2.43 2.24 0.86", "Ge -3.41 -1.23 -1.15", "Ge -3.43 1.26 -1.14", "Ge 3.44 1.23 -1.15", "Ge -1.21 2.16 2.96", "Ge 3.46 -1.26 -1.14", "Ge 1.24 -2.15 2.96"]}}, "notes_on_the_results": {"doubts": ["In r²SCAN the clean cell would itself take up charge at that Fermi level, so the neutral line isn't the true reference there.", "Our DFT code warned of gap_may_close in HSE06 and the dielectric-dependent r²SCAN hybrid.", "So whatever happens over about 5 Å from a core may owe more to the cell than to a lone dislocation."]}, "run_times": ["r²SCAN relaxation of the host alone in the dipole's cell, with a search for lower electronic states, in our DFT code (560 atoms): 370 s on 32 vCPUs (AMD EPYC).", "a search of a defect's sites and shapes, with the learned potential PET-MAD, 2 runs (560 to 576 atoms): 181 to 478 s each on 16 vCPUs (AMD EPYC, Intel Xeon).", "r²SCAN relaxation of the defect in the dipole's cell, with a search for lower electronic states, in our DFT code, 9 runs (561 atoms): 26 to 56 s each on one H100.", "relaxations with a learned potential, and not DFT, 10 runs (561 to 577 atoms): 5 to 23 s each on one shared H100.", "r²SCAN relaxation of the host after the guest has left, in the dipole's cell, with a search for lower electronic states, in our DFT code (560 atoms): 34 s on one H100.", "HSE06 single point of the defect in the dipole's cell, with a search for lower electronic states, in our DFT code, 2 runs (561 atoms): 48 to 51 s each on one H100.", "HSE06 single point of the host alone in the dipole's cell, with a search for lower electronic states, in our DFT code (560 atoms): 45 s on one H200.", "r²SCAN relaxation of carriers that the clean core traps, in the dipole's cell, with a search for lower electronic states, in our DFT code, 2 runs (560 atoms): 383 to 656 s each on 32 vCPUs (AMD EPYC).", "dielectric-dependent r²SCAN hybrid single point of the defect in the dipole's cell, with a search for lower electronic states, in our DFT code (561 atoms): 62 s on one H100.", "dielectric-dependent r²SCAN hybrid single point of the host alone in the dipole's cell, with a search for lower electronic states, in our DFT code (560 atoms): 55 s on one H200.", "r²SCAN relaxation of the host alone in the perfect supercell, with a search for lower electronic states, in our DFT code (576 atoms): 359 s on 32 vCPUs (AMD EPYC).", "r²SCAN relaxation of the defect in the perfect supercell, with a search for lower electronic states, in our DFT code, 12 runs (577 atoms): 29 to 58 s each on one H100.", "HSE06 single point of the defect in the perfect supercell, with a search for lower electronic states, in our DFT code, 3 runs (577 atoms): 51 to 59 s each on one H100.", "HSE06 single point of the host alone in the perfect supercell, with a search for lower electronic states, in our DFT code (576 atoms): 46 s on one H200.", "dielectric-dependent r²SCAN hybrid single point of the defect in the perfect supercell, with a search for lower electronic states, in our DFT code (577 atoms): 67 s on one H100.", "dielectric-dependent r²SCAN hybrid single point of the host alone in the perfect supercell, with a search for lower electronic states, in our DFT code (576 atoms): 62 s on one H200."]}